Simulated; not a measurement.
{"formula": "ZrSe3", "space_group": "P2_1/m", "property": "phonon spectrum", "method": {"name": "harmonic phonons by finite displacements in r²SCAN+rVV10", "program": "The DFT code for the forces and phonopy 4.13 for the interpolation, with our own scripts for the force constants and sums", "known_error": "In our tests of r²SCAN on insulators without moments, the highest optical frequency at Γ, without any longitudinal shift, was typically 1.3% from the measured one (91 crystals) and the entropy at 298 K 1.2% (62), with nine in ten within about 6 and 4%, but one soft polar mode was 30% too low."}, "notes": ["The force constants are from frozen waves at 8 distinct wavevectors, on a superlattice that is at least 7 Å across.", "The LO–TO splitting is from Born charges and ε∞ found by perturbation theory with r²SCAN.", "The optical frequencies at Γ are without the shift of the longitudinal modes.", "The sums over the modes are given whether or not the crystal survives to each temperature, and leave out anharmonicity and thermal expansion.", "An instability between the calculated wavevectors could be missed, as could a weak one to a uniform strain.", "The Debye temperature is that of a Debye spectrum with the same mean frequency, and can lie far from the usual one, which rests on the sound waves.", "The dispersion's lines are in the reciprocal axes of the conventional cell, and run from Γ up to the wave that doubles the primitive cell. A point with * is interpolated, which is least sure for the lowest branches, and can make a real mode imaginary. At ζ = 0 the longitudinal modes have their shift for that direction. On a superlattice under 10 Å across, a low mode with * can be off by half or more, as one was in our test of HfVGe.", "Wavevectors q are in the reciprocal axes of the conventional cell."], "caution": "Some of these results are doubtful; see the notes after them.", "structure": {"cell": {"a": 5.438, "b": 3.762, "c": 9.494, "beta": 97.56}, "sites": [["Zr", "2e", 0.2144, 0.25, 0.3435], ["Se", "2e", 0.0445, 0.25, 0.8267], ["Se", "2e", 0.6141, 0.25, 0.8326], ["Se", "2e", 0.737, 0.25, 0.4456]], "relaxed_in": "r²SCAN+rVV10", "starting_structure": "a measured one from the Crystallography Open Database"}, "values": {"has_imaginary_modes": false, "highest_frequency_cm-1": 315, "optical_frequencies_at_gamma_cm-1": [48, 56, 68, 70, 72, 76, 107, 128, 135, 136, 173, 176, 178, 185, 189, 211, 222, 228, 250, 299, 302], "highest_longitudinal_frequency_at_gamma_cm-1": 306, "frequencies_at_zone_boundary_cm-1": {"q = (0, 0, 1/2)": [15, 22, 36, 45, 58, 65, 68, 71, 76, 96, 129, 135, 136, 176, 176, 177, 185, 189, 211, 222, 228, 254, 302, 306], "q = (0, 1/2, 0)": [44, 44, 88, 88, 93, 93, 117, 117, 131, 131, 149, 149, 166, 166, 174, 174, 201, 201, 203, 203, 236, 236, 294, 294], "q = (0, 1/2, 1/2)": [44, 44, 90, 90, 93, 93, 114, 114, 131, 131, 149, 149, 166, 166, 174, 174, 201, 201, 203, 203, 237, 237, 294, 294], "q = (1/2, 0, 0)": [48, 52, 56, 65, 86, 88, 91, 94, 99, 99, 130, 130, 155, 157, 179, 181, 188, 188, 220, 222, 241, 243, 312, 315], "q = (1/2, 0, 1/2)": [49, 52, 58, 61, 86, 88, 91, 93, 99, 102, 130, 130, 155, 157, 179, 180, 187, 188, 219, 220, 241, 244, 312, 315], "q = (1/2, 1/2, 0)": [85, 85, 102, 102, 108, 108, 111, 111, 136, 136, 157, 157, 164, 164, 180, 180, 198, 198, 206, 206, 240, 240, 308, 308], "q = (1/2, 1/2, 1/2)": [85, 85, 102, 102, 105, 105, 114, 114, 137, 137, 157, 157, 164, 164, 180, 180, 198, 198, 206, 206, 240, 240, 308, 308]}, "dispersion_cm-1": {"(ζ, 0, 0)": {"ζ = 0": [0, 0, 0, 48, 56, 68, 70, 72, 76, 107, 128, 135, 140, 173, 176, 178, 185, 189, 211, 228, 232, 250, 299, 302], "ζ = 1/8*": [13, 15, 32, 58, 61, 64, 74, 75, 80, 105, 128, 135, 141, 170, 177, 181, 185, 189, 210, 228, 233, 250, 301, 304], "ζ = 1/4*": [29, 29, 58, 60, 73, 75, 80, 81, 87, 101, 129, 133, 144, 167, 178, 185, 186, 189, 210, 227, 235, 249, 305, 308], "ζ = 3/8*": [41, 46, 56, 68, 85, 85, 86, 89, 94, 100, 129, 132, 148, 163, 179, 183, 187, 188, 214, 225, 238, 246, 310, 313], "ζ = 1/2": [48, 52, 56, 65, 86, 88, 91, 94, 99, 99, 130, 130, 155, 157, 179, 181, 188, 188, 220, 222, 241, 243, 312, 315]}, "(0, ζ, 0)": {"ζ = 0": [0, 0, 0, 48, 56, 68, 70, 72, 76, 107, 129, 135, 136, 173, 176, 178, 185, 211, 222, 228, 244, 250, 299, 302], "ζ = 1/8*": [17, 24, 47, 54, 58, 64, 85, 87, 94, 102, 136, 137, 139, 171, 174, 176, 196, 210, 219, 222, 246, 247, 297, 299], "ζ = 1/4*": [41, 47, 50, 56, 72, 93, 107, 107, 109, 117, 143, 145, 146, 165, 172, 174, 207, 210, 211, 211, 236, 247, 294, 296], "ζ = 3/8*": [45, 45, 76, 77, 87, 89, 112, 125, 126, 132, 148, 153, 155, 161, 173, 175, 202, 204, 204, 208, 235, 241, 293, 295], "ζ = 1/2": [44, 44, 88, 88, 93, 93, 117, 117, 131, 131, 149, 149, 166, 166, 174, 174, 201, 201, 203, 203, 236, 236, 294, 294]}, "(0, 0, ζ)": {"ζ = 0": [0, 0, 0, 48, 56, 68, 70, 72, 76, 107, 128, 135, 136, 173, 176, 178, 185, 189, 211, 222, 228, 254, 302, 306], "ζ = 1/8*": [5, 8, 13, 48, 56, 68, 69, 72, 76, 105, 128, 135, 136, 173, 176, 178, 185, 189, 211, 222, 228, 254, 302, 306], "ζ = 1/4*": [10, 15, 24, 47, 57, 68, 68, 71, 76, 102, 129, 135, 136, 174, 176, 178, 185, 189, 211, 222, 228, 254, 302, 306], "ζ = 3/8*": [14, 20, 33, 45, 58, 66, 68, 71, 76, 98, 129, 135, 136, 175, 176, 177, 185, 189, 211, 222, 228, 254, 302, 306], "ζ = 1/2": [15, 22, 36, 45, 58, 65, 68, 71, 76, 96, 129, 135, 136, 176, 176, 177, 185, 189, 211, 222, 228, 254, 302, 306]}}, "density_of_states": {"bin_width_cm-1": 20, "percent_of_modes": [0, 2, 5, 9, 14, 8, 9, 7, 13, 5, 12, 7, 3, 0, 3, 6]}, "mean_frequency_cm-1": 156, "mean_frequency_by_element_cm-1": {"Zr": 181, "Se": 147}, "debye_temperature_of_the_mean_frequency_K": 298, "widest_gap_cm-1": 39, "branch_groups": [{"branches": 22, "range_cm-1": [0, 254], "kinetic_energy_percent": {"Se": 74, "Zr": 26}}, {"branches": 2, "range_cm-1": [293, 315], "kinetic_energy_percent": {"Se": 90}}], "zero_point_energy_meV_per_atom": 28.9, "vibrational_free_energy_meV_per_atom": {"50 K": 28, "100 K": 24, "200 K": 3, "298 K": -30, "600 K": -171, "1000 K": -418}, "vibrational_entropy_J_per_K_mol_atoms": {"50 K": 4.4, "100 K": 13.0, "200 K": 26.7, "298 K": 35.9, "600 K": 52.8, "1000 K": 65.4}, "isochoric_heat_capacity_J_per_K_mol_atoms": {"50 K": 8.3, "100 K": 16.6, "200 K": 22.1, "298 K": 23.6, "600 K": 24.6, "1000 K": 24.8}, "isochoric_specific_heat_at_298_K_J_per_g_K": 0.288, "mean_on_site_force_constant_N_per_m": {"Zr": 198, "Se": 125}, "rms_displacement_along_one_axis_at_298_K_Å": {"Zr": 0.085, "Se": 0.103}, "rms_displacement_along_one_axis_at_0_K_Å": {"Zr": 0.037, "Se": 0.044}, "rms_displacement_by_axis_at_298_K_Å": {"Zr": {"a": 0.092, "b": 0.072, "c": 0.09}, "Se": {"a": 0.097, "b": 0.102, "c": 0.11}}}, "measured": ["The measured highest Raman-active phonon that isn't an LO mode is 302 cm⁻¹, at 300 K, by Raman scattering (Xu et al., Micromachines, 2022).", "A measured frequency includes anharmonicity, which a harmonic one leaves out, and a mode that the measurement doesn't see can lie higher.", "Measured: heat capacity 102 J/(mol K) (monoclinic quasi-1D ZrSe3, ceramic, 300 K, PPMS calorimetry).", "Measured: heat capacity 102 J/(mol K), or 25.51 J/(K·mol of atoms) (monoclinic quasi-1D ZrSe3, ceramic, 300 K, PPMS calorimetry).", "Measured: highest zone-centre phonon 302 cm⁻¹ (298 K, Ag mode, Raman).", "Measured: highest zone-centre phonon 302 cm⁻¹ (ZrSe3 type, Ag mode, Se-Se pair stretch, Raman)."], "ground_state": {"method": "r²SCAN+rVV10", "program": "dft", "energy_above_hull_meV_per_atom": 0, "magnetic_order": "none"}, "notes_on_the_results": {"notes": ["The zone's boundary is listed only where a wave doubles the cell. The softest mode there has 71% of its kinetic energy on Se and 29% on Zr, and moves the atoms mostly along a.", "The displacements are rough, since they rest on long waves that slide layers, chains or molecules past one another.", "The remaining notes are on the crystal's structure and ground state.", "At its size, the gap in r²SCAN+rVV10 is typically 20 to 40% too narrow, by our tests, and can be under half the real one."]}, "run_times": {"this_property": ["r²SCAN+rVV10 single point, 65 runs: from 12 s (8 atoms, 320 k-points) to 2.9 min (16 atoms, 160 k-points) on 16 vCPUs, summing to 91 min.", "r²SCAN DFPT permittivity and Born charges with their ground state (8 atoms, 120 k-points, 720-point k-mesh for the field's response in a reduced basis): 4.4 min on 16 vCPUs (Intel Xeon).", "phonopy, phonon spectrum and thermal properties from given force constants (8 atoms): 2 s on 4 vCPUs (AMD EPYC).", "phonopy, phonon density of states from given force constants (8 atoms): 2 s on 4 vCPUs (AMD EPYC).", "phonopy, phonon dispersion from given force constants (8 atoms): 1 s on 4 vCPUs (AMD EPYC).", "Together these used 25 vCPU-hours."]}}